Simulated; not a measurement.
{"formula": "NaMnUSe4", "space_group": "Imma", "property": "electric field gradients and quadrupole couplings", "method": {"name": "r²SCAN+rVV10", "program": "dft", "known_error": "In our tests on 74 crystals, none a known magnet or with a U, 83 quadrupole couplings lay typically 10% from the measured ones, but small ones can be far off, and in four salts with nearly degenerate d orbitals Fe's Mössbauer splittings were mostly 1.6 to 3 times too large."}, "notes": ["The gradients are for atoms at rest. Vzz is the tensor's principal value of largest size. A coupling is the size of eQVzz/h, for the isotope's tabulated quadrupole moment Q (Stone, IAEA, INDC(NDS)-0833, 2021). A site's number counts its element's sites in the structure's order.", "Spin–orbit coupling is left out, which can move the gradients at and beside U. In our tests it moved some heavy elements' by next to nothing, and Bi's in Bi₂Se₃ by over half.", "The gradients are those of the magnetic state, whose order, uneven filling of the orbitals or slight distortion can give a site a gradient or an asymmetry that the structure's symmetry forbids. Where it makes a site's atoms differ, the largest is given. An NQR line leaves out the hyperfine field of that order, which would split it.", "The remaining notes are on the crystal's structure and ground state.", "A partly filled 5f shell has several states in r²SCAN, and a calculation can end in one that is up to 0.1 eV per atom above the lowest, with another gap and another ranking of the magnetic orders.", "The ground state's moments on uranium are the spins alone, without the orbital moments that spin–orbit coupling brings. The real moments on uranium, and their order, may be quite different, or they may vanish.", "r²SCAN puts the filled 5f levels of uranium too high and the empty ones too low, which can close a gap, and then makes its magnetic order unreliable.", "Without a U, r²SCAN+rVV10 can turn an insulating sulfide or selenide with moments into a metal, as r²SCAN did GaV₄S₈ in our tests, though most such metals had no gap in HSE06 either.", "r²SCAN+rVV10 can give a metal moments that are too large, or that the real one lacks, and can choose the wrong order."], "caution": "Some of these results are doubtful; see the notes after them.", "values": {"sites": {"Na": {"Vzz_1e21_V_per_m2": -1.04, "asymmetry": 0.04, "Vzz_axis": "along b (towards a neighbouring Se)", "isotope": "23Na", "quadrupole_coupling_size_MHz": 2.62, "highest_NQR_line_MHz": 1.31}, "Mn": {"Vzz_1e21_V_per_m2": 2.23, "asymmetry": 0.89, "isotope": "55Mn", "quadrupole_coupling_size_MHz": 17.8, "highest_NQR_line_MHz": 4.78}, "U": {"Vzz_1e21_V_per_m2": null}, "Se1": {"Vzz_1e21_V_per_m2": 10.5, "asymmetry": 0.71}, "Se2": {"Vzz_1e21_V_per_m2": 6.71, "asymmetry": 0.74}}}, "structure": {"cell": {"a": 7.852, "b": 8.818, "c": 10.366}, "sites": [["Na", "4e", 0, 0.25, 0.694], ["Mn", "4c", 0.25, 0.25, 0.25], ["U", "4a", 0, 0, 0], ["Se", "8h", 0, 0.0573, 0.2623], ["Se", "8i", 0.2238, 0.25, 0.9811]], "relaxed_in": "r²SCAN+rVV10", "starting_structure": "a calculated one from the Alexandria database"}, "ground_state": {"method": "r²SCAN+rVV10", "program": "dft", "energy_above_hull_meV_per_atom": 73, "magnetic_order": "ferromagnetic"}, "notes_on_the_results": {"notes": ["In 10²¹ V/m², Vzz comes out as +22.6 (asymmetry 0.74) at U. That isn't given as a value, since the f shell may be partly filled, and this calculation can't be relied on for which of its orbitals are filled.", "At Mn, Se1 and Se2, a coarser mesh of k-points may change the gradient by up to a quarter, or by 0.04 × 10²¹ V/m² where it is small.", "Where the asymmetry is near 1, Vzz's sign and axis say little.", "The remaining notes are on the crystal's structure and ground state.", "The gap depends on the magnetic order: on the k-points of the final runs in r²SCAN+rVV10, an order with opposed spins at +10.7 meV per Mn or U atom has a gap of about 0.5 eV, where the given order has none."]}, "run_times": {"this_property": ["r²SCAN+rVV10 single point with electric field gradients, with its SCF unconverged (14 atoms, 8×8×8 k-mesh, spin-polarised): 5.7 min on 16 vCPUs (AMD EPYC).", "r²SCAN+rVV10 single point with electric field gradients (14 atoms, 8×8×8 k-mesh, spin-polarised): 19 min on 32 vCPUs (Intel Xeon).", "r²SCAN+rVV10 single point with electric field gradients (14 atoms, 288 k-points, spin-polarised): 15 min on 16 vCPUs (Intel Xeon).", "Together these used 16 vCPU-hours."]}}